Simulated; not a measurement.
{"formula": "MoCrNiRh", "space_group": "Pmmm", "property": "magnetic ground state among collinear orders", "method": {"name": "r²SCAN", "program": "dft", "known_error": "On metals of V to Ni other than oxides and halides in our tests, it told rightly whether a magnet has a net moment or is an antiferromagnet in 82 of 96, made strong magnets' net moments 14% too large on average, and gave moments to 13 of 22 that have no magnetic order. Its competing phases and elements may have used any of our builds. Put on one zero, their energies agreed within 0.13 meV per atom in nine of ten, but about one magnetic run in fifty ended in another state."}, "notes": ["The moments are spins alone, and a site's is that within a sphere whose radius is about 0.4 of its atom's shortest bond.", "Moments that are too large can reverse the polarisation's sign, as they do in iron.", "r²SCAN puts the magnetic metals Cr, Fe and Co too low in energy beside many of their compounds, so one that has been made can seem unstable, most of all where that element is among its competing phases.", "In our tests r²SCAN made most magnetic metals' net moments too large, a few by over half. A weak moment can be several times too large, and even a large one may not be real."], "caution": "Some of these results are doubtful; see the notes after them.", "structure": {"cell": {"a": 3.694, "b": 3.697, "c": 3.821}, "sites": [["Mo", "1a", 0, 0, 0], ["Cr", "1f", 0.5, 0.5, 0], ["Ni", "1d", 0.5, 0, 0.5], ["Rh", "1g", 0, 0.5, 0.5]], "relaxed_in": "r²SCAN", "starting_structure": "a calculated one from the Alexandria database"}, "values": {"magnetic_order": "ferrimagnetic", "kind_of_order_is_decided_in_this_method": true, "net_moment_μB_per_formula_unit": 1.08, "magnetisation_T": 0.24, "site_moments_μB": {"Mo": -0.74, "Cr": 2.2, "Ni": -0.3, "Rh": -0.1}, "spin_polarisation_at_fermi_level_percent": -11, "list_of_orders": [{"order": "parallel spins on Cr with Mo and Ni opposed", "energy_meV_per_magnetic_atom": 0}, {"order": "spins opposed in none of the Cr–Cr pairs at 3.70 Å and half at 3.82 Å", "energy_meV_per_magnetic_atom": 83}, {"order": "spins opposed in all of the Cr–Cr pairs at 3.70 Å and all at 3.82 Å", "energy_meV_per_magnetic_atom": 100}, {"order": "spins opposed in none of the Cr–Cr pairs at 3.70 Å and all at 3.82 Å (1.6 μB on Cr)", "energy_meV_per_magnetic_atom": 130}]}, "ground_state": {"method": "r²SCAN", "program": "dft", "energy_above_hull_meV_per_atom": 97}, "notes_on_the_results": {"notes": ["By their coarse meshes of k-points, the list's energies can be several meV off.", "The polarisation is averaged over about 0.1 eV, and is negative since it favours the minority spin.", "This is the lowest state found from 11 collinear starts. The list's distances and energies, per Cr, are from rougher runs with fewer k-points, on the structure relaxed from parallel spins. With the two compared states relaxed and with the full k-points, the best other state of short period whose large spins aren't parallel (spins opposed in all of the pairs at 3.70 Å and all at 3.82 Å) lies 93 meV per Cr higher. An order that turns over less often, as with two layers up and two down, or unevenly, as with one spin in four, lies closer to parallel spins, at +83 meV per Cr in the rougher runs, but isn't counted as the best other state. The list leaves out further states, from +144 up."]}}